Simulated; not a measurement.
{"formula": "K2SrZn3F12", "space_group": "R-3m", "property": "magnetocrystalline anisotropy and orbital moments", "method": {"name": "r²SCAN with spin–orbit coupling, by second variation with a local stand-in for r²SCAN's exchange–correlation kernel in the spins' response", "program": "dft", "known_error": "On 20 ferromagnetic metals in our tests, given their measured structures and orders, it had the measured easy direction for 15 and the anisotropy constant within a factor of two for 10, but another order can reverse its sign."}, "notes": ["These values belong to the calculated collinear order, which may well not be the real one, and another order would have others.", "The finest k-mesh has 1,400 points, with 146 empty bands and a smearing of 0.1 eV.", "An element's sites are numbered as they come in the structure.", "The remaining notes are on the crystal's structure and ground state.", "Without a U, r²SCAN can turn an insulating oxide or halide with moments into a metal.", "r²SCAN can give a metal moments that are too large, or that the real one lacks, and can choose the wrong order."], "caution": "The crystal's structure or ground state is in some doubt; see the notes after the results.", "values": {"anisotropy_constant_MJ_per_m3": null}, "structure": {"cell": {"a": 7.468, "c": 16.203}, "sites": [["K", "6c", 0, 0, 0.3894], ["Sr", "3a", 0, 0, 0], ["Zn", "9d", 0.5, 0, 0.5], ["F", "18h", 0.1266, 0.8734, 0.1435], ["F", "18h", 0.1467, 0.8533, 0.7188]], "relaxed_in": "r²SCAN", "starting_structure": "a calculated one from the Alexandria database"}, "ground_state": {"method": "r²SCAN", "program": "dft", "energy_above_hull_meV_per_atom": 35, "magnetic_order": "ferromagnetic", "kind_of_order_is_decided_in_this_method": false}, "notes_on_the_results": {"notes": ["None of the figures below is given as a value, since it is an oxide or a halide that comes out as a metal, which is often false and then spoils the anisotropy.", "Spin–orbit coupling is added to the collinear state by second variation. In r²SCAN the spin moments within atomic spheres are Zn 0.22, F1 0.09, F2 0.14 μB. The net spin moment gives μ₀M = 0.09 T.", "The easy axis comes out as c. Spins at right angles to it, along a, cost 0.040 meV per magnetic atom more, so K = 0.075 MJ/m³.", "Orbital moments within atomic spheres, in second variation, with the spins along c and then along a, and positive where parallel to the atom's spin: Zn 0.006 and 0.021 μB.", "The remaining notes are on the crystal's structure and ground state.", "The magnetic order is undecided, since the lowest states are too close to rank with confidence.", "The ground state's Fermi level lies about 0.3 eV below a gap of about 5.9 eV, with 2 holes between them for every 18 atoms."]}, "run_times": {"this_property": ["r²SCAN single point with force-theorem magnetic anisotropy, 2 runs (18 atoms, 175 k-points, spin-polarised): 53 s and 3.4 min (1,400-point k-mesh for the non-self-consistent bands) on 16 vCPUs (Intel Xeon).", "pymatgen, Ewald sums of magnetic dipoles: 1 s on 4 vCPUs (AMD EPYC).", "Together these used 69 vCPU-minutes."]}}